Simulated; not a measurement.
{"formula": "Ag4(SO4)Te", "space_group": "P2_13", "property": "surface energy and band edges", "of": {"face": "(1 1 0)", "termination": "Te, with Ag at 0.77 Å, O at 0.93 Å, Ag at 1.09 Å and 2 Ag at 1.49 Å beneath it as cut"}, "method": {"name": "r²SCAN on a slab", "program": "dft"}, "notes": ["The cut isn't flat, but goes round some atoms.", "The slab is bare and stoichiometric. A learned potential (PET-OMat) chose its cut and starting positions, from which r²SCAN relaxed it, with its middle held.", "The values leave out spin–orbit coupling.", "The remaining notes are on the crystal's structure and ground state.", "A crystal with this formula and space group has been made, but this one began from another, predicted structure, and needn't have the same arrangement of atoms.", "r²SCAN puts Cu's and Ag's filled d levels too high, so such a compound's gap is typically 0.8 to 1.5 eV too narrow, and can close."], "caution": "Some of these results are doubtful; see the notes after them.", "values": {"surface_energy_J_per_m2": null, "ionisation_energy_eV": null, "electron_affinity_eV": null}, "structure": {"cell": {"a": 8.741}, "sites": [["Ag", "4a", 0.2593, 0.2593, 0.2593], ["Ag", "12b", 0.0418, 0.6524, 0.2756], ["Te", "4a", 0.5709, 0.5709, 0.5709], ["S", "4a", 0.8763, 0.8763, 0.8763], ["O", "4a", 0.9731, 0.9731, 0.9731], ["O", "12b", 0.0299, 0.2627, 0.7106]], "relaxed_in": "r²SCAN", "starting_structure": "a calculated one from the Open Quantum Materials Database", "slab": {"atoms": 120, "thickness_A": 18.5, "surface_cell": {"a": 8.74, "b": 12.36, "gamma": 90.0}}}, "ground_state": {"method": "r²SCAN", "program": "dft", "energy_above_hull_meV_per_atom": 0, "magnetic_order": "none"}, "notes_on_the_results": {"notes": ["More than 3.5 Å below the face, neighbouring atoms move 0.7 Å against each other as the slab relaxes, so it may no longer be a piece of this crystal. So its figures are unreliable, and none is given as a value.", "The cut breaks 7.4 Ag–Te (2.83 Å) and 5.6 Ag–O (2.39 to 2.70 Å) bonds per nm², besides 13.0 Ag–Ag (2.81 to 2.95 Å) contacts, for the two new faces together."], "on_the_method": {"known_error": "None applies, since it gives no value."}}, "run_times": {"this_property": ["The learned potential PET-OMat, first guess at the structure, which DFT may not use (40 atoms): 18 s on 4 vCPUs (AMD EPYC).", "The learned potential PET-OMat, screening and relaxations of candidate slabs, 4 runs: from 3.3 min (at most 128 atoms, 1 face) to 7.7 min (at most 128 atoms, 6 faces) on 16 vCPUs, summing to 21 min.", "r²SCAN relaxation in a fixed cell, 9 runs (4 k-points, cell with vacuum): from 42 s (80 atoms, 8 steps) to 2.7 min (120 atoms, 8 steps) on 16 vCPUs, summing to 15 min.", "r²SCAN single point, 15 runs: from 18 s (80 atoms, 4 k-points, cell with vacuum) to 15 min (160 atoms, 25 k-points, cell with vacuum) on 16 vCPUs, summing to 35 min.", "r²SCAN single point, 3 runs (40 atoms): from 14 s (3×3×3 k-mesh) to 29 s (20 k-points) on 4 vCPUs (AMD EPYC), summing to 69 s.", "r²SCAN single point with band energies, 4 runs (cell with vacuum): from 3.1 min to 6.8 min (both of those: 120 atoms, 9 k-points, bands at 16 k-points) on 16 vCPUs, summing to 21 min.", "r²SCAN single point with band energies (40 atoms, 3×3×3 k-mesh, bands at 1 k-point): 13 s on 4 vCPUs (AMD EPYC).", "HSE06 single point with band energies (40 atoms, 3×3×3 k-mesh, bands at 1 k-point): 34 s on 32 vCPUs (AMD EPYC).", "HSE06 single point (80 atoms, 4 k-points, cell with vacuum): 1.9 min on 16 vCPUs (AMD EPYC).", "Together these used 26 vCPU-hours.", "These runs were for 6 cuts of its faces together."]}}